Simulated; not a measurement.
{"material": "amorphous Al₅₇Si₃₆P₇ oxide", "nominal_atomic_percent": {"Al": 20.73, "O": 63.64, "P": 2.55, "Si": 13.09}, "how_its_cells_were_made": "The learned potential PET-MAD-S 1.6 cooled 6 melts of about 99 atoms (starting temperature 3800 to 4400 K) at 84 to 97 K/ps, with its pressure corrected to DFT's, to 45% of their starting temperature, and then to 300 K in a few ps. VASP, in r²SCAN+rVV10 without spin, then relaxed each glass's atoms and volume at 0 K. Springs kept the hot anions from pairing. So fast a quench leaves more disorder than a real glass has, and the composition may really crystallise or unmix.", "cell": "Number 2 of 6. One cell's values scatter about the glass's.", "atoms_in_the_cell": {"Al": 20, "O": 61, "P": 2, "Si": 13}, "structure": {"method": "A learned potential's quench, last relaxed in r²SCAN+rVV10 by our DFT code.", "cubic_cell_side_angstrom": 10.813, "positions_angstrom": {"Al": [[0.05, 7.22, 8.31], [4.26, 1.65, 1.72], [9.75, 0.48, 0.33], [9.28, 6.19, 0.51], [2.67, 8.38, 2.54], [8.47, 10.13, 3.22], [2.04, 0.23, 0.95], [7.16, 7.57, 9.6], [7.17, 0.82, 1.19], [9.4, 5.06, 8.95], [5.11, 3.98, 3.38], [4.33, 4.39, 6.44], [5.78, 1.93, 9.81], [2.75, 3.67, 0.95], [6.29, 8.96, 4.4], [1.98, 0.26, 6.37], [7.26, 8.81, 1.18], [0.65, 1.02, 8.53], [10.54, 1.93, 5.43], [4.75, 8.61, 8.05]], "O": [[10.07, 7.94, 6.87], [8.59, 1.79, 5.21], [10.75, 3.6, 5.62], [9.79, 5.94, 4.85], [6.76, 3.38, 3.53], [8.04, 7.42, 0.37], [5.79, 1.85, 0.77], [4.18, 3.51, 1.98], [8.51, 10.22, 1.14], [5.89, 9.89, 7.65], [3.74, 5.84, 5.77], [6.03, 1.37, 5.72], [3.86, 0.06, 0.68], [10.12, 9.82, 3.49], [7.75, 5.97, 8.83], [10.1, 6.07, 1.96], [3.38, 1.19, 5.98], [6.92, 3.14, 9.49], [0.43, 1.1, 6.77], [5.9, 4.77, 7.1], [4.03, 8.43, 1.5], [7.94, 1.13, 2.87], [0.58, 1.18, 4.11], [8.68, 4.6, 0.03], [7.59, 10.17, 4.92], [5.89, 7.26, 8.23], [10.22, 0.47, 9.53], [1.93, 10.54, 8.11], [4.51, 3.32, 5.0], [5.97, 8.52, 10.61], [1.49, 4.81, 1.02], [7.36, 8.73, 2.98], [4.57, 1.32, 3.41], [4.82, 9.87, 4.7], [1.93, 10.06, 2.57], [1.52, 7.97, 8.72], [7.96, 0.36, 7.36], [9.39, 3.53, 3.47], [3.82, 9.12, 9.5], [8.54, 1.86, 0.38], [3.25, 3.71, 7.62], [5.78, 7.46, 5.07], [6.07, 10.2, 1.39], [3.37, 7.84, 4.16], [4.28, 1.84, 8.95], [1.55, 9.89, 10.57], [7.94, 9.09, 8.87], [4.88, 5.68, 3.37], [6.75, 0.4, 9.57], [1.58, 7.17, 2.23], [0.94, 4.87, 3.53], [3.39, 3.83, 10.11], [7.84, 6.48, 6.38], [0.22, 0.59, 1.53], [2.5, 1.93, 1.2], [1.78, 2.27, 9.03], [9.48, 3.3, 8.94], [10.19, 6.47, 9.8], [3.68, 8.54, 6.76], [10.21, 5.62, 7.47], [2.07, 9.8, 5.22]], "P": [[3.16, 2.92, 8.92], [7.15, 10.3, 8.4]], "Si": [[3.51, 9.1, 5.28], [0.5, 10.78, 3.07], [4.55, 1.62, 4.99], [4.49, 6.61, 4.6], [8.39, 3.15, 10.14], [7.46, 0.7, 5.83], [9.46, 6.55, 6.3], [8.11, 2.58, 3.68], [10.43, 4.53, 4.36], [6.76, 6.03, 7.49], [4.75, 9.47, 0.53], [2.18, 9.32, 9.23], [0.86, 5.76, 2.15]]}}, "density": {"method": "The volume that VASP's r²SCAN+rVV10 gave after the learned potential's quench.", "known_error": "It was 4% from the measured density (root mean square) in 45 oxide glasses and dense films.", "g_per_cm3": 2.55}, "thermal_conductivity": {"method": "Calculated by the harmonic theory of Allen and Feldman, in r²SCAN+rVV10 without spin, by our plane-wave PAW DFT code. That relaxed the cell's atoms again at its volume, to 0.003 eV/Å, and found its force constants by perturbation theory, at 500 eV and Γ. They were interpolated to 4×4×4 wavevectors, with the long-ranged forces of the Born charges. A mode's diffusivity sums its couplings to the others by the heat flux, and we gave that sum's delta function a Gaussian's standard deviation of 1.6 meV, which is four spacings of the lower half of the modes. The modes have Bose–Einstein statistics, and the structure is frozen at every temperature. Anharmonicity, the long free paths of sound waves, any electrons' heat and a film's interfaces are left out.", "known_error": "It usually reads low, and it failed its check on films. For about 55 bulk oxide glasses at room temperature, it gave a median 0.8 of the measured value, and 0.65 to 1.1 for eight in ten. About a quarter of those were measured as diffusivities, which we multiplied by our own heat capacities. For 19 oxide and nitride films the median was 0.8 too, but that range was 0.5 to 1.6, and it predicted the changes between one laboratory's films no better than assuming none. In–Zn and In–Ga–Zn oxides read 0.45 to 0.75, and no oxide of Hf or Zr could be checked. Other temperatures are nearly unchecked, and the cold values can be much lower still, as Si₃N₄'s was at 100 K.", "at_300_k_w_per_m_k": 0.938, "along_x_y_and_z_at_300_k_w_per_m_k": [0.914, 0.955, 0.947], "by_temperature_w_per_m_k": {"100 K": 0.421, "150 K": 0.613, "200 K": 0.755, "250 K": 0.86, "300 K": 0.938, "400 K": 1.04, "500 K": 1.11, "600 K": 1.15}}, "dielectric_response": {"method": "Perturbation theory in r²SCAN+rVV10 by our DFT code, on a shifted 2×2×2 mesh, with the ions' part from the harmonic modes at Γ. One soft mode can dominate that part in a cell.", "known_error": "These weren't themselves checked against measurements. In 356 oxide cells both constants were a median 2% above those of a method in VASP, whose static constant erred by about 25% against measured oxides. That one was 1.6 to 1.8 times too high for five of nine films with much La or Zr, and only 0.4 to 0.6 of the four highest measured constants, those of Nb₂O₅, SrTa₂O₆, LaLuO₃ and a bismuth borate.", "electronic_dielectric_constant": 2.38, "static_dielectric_constant": 5.32, "mean_born_charges_e": {"Al": 2.68, "O": -1.66, "P": 3.47, "Si": 3.12}}, "run_times": ["r²SCAN+rVV10 relaxation, perturbation theory with a field and Allen–Feldman sums in our DFT code (96 atoms): 340 s on 16 vCPUs (AMD EPYC)."]}